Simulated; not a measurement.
{"formula": "Zn2FeV3O8", "space_group": "R-3m", "property": "band gap and magnetic moments under pressure", "method": {"name": "r²SCAN+U (U = 2.5 eV on Fe and 1 eV on V), from cells of slightly less and more volume with the shape and atoms relaxed, at 0 K", "program": "dft", "known_error": "In our tests of r²SCAN on nine mostly stiff crystals without moments, the gap's dE/d ln V was on average 1.0 eV from the measured one and its dE/dP 7 meV per GPa, though a soft crystal's error per GPa can be many times that, and those tests say nothing of a magnet's slopes."}, "notes": ["The remaining notes are on the crystal's structure and ground state.", "In our tests on oxides, the gap in r²SCAN with a U missed measured ones by 0.5 eV on average, and was about as often too wide as too narrow.", "r²SCAN+U can choose the wrong magnetic order, or give one to a crystal that really has none."], "structure": {"cell": {"a": 5.951, "c": 14.595}, "sites": [["Zn", "6c", 0, 0, 0.3758], ["Fe", "3a", 0, 0, 0], ["V", "9d", 0.5, 0, 0.5], ["O", "6c", 0, 0, 0.2387], ["O", "18h", 0.1539, 0.8461, 0.0867]], "relaxed_in": "r²SCAN+U (U = 2.5 eV on Fe and 1 eV on V)", "starting_structure": "a guess, made by putting other elements into another crystal's structure, and relaxing or resizing it with learned potentials"}, "values": {"gap_slope_with_pressure_meV_per_GPa": -10.5, "gap_slope_with_log_volume_eV": 1.97, "least_direct_gap_slope_with_log_volume_eV": 1.92, "log_moment_slope_with_log_volume": 0.22, "hydrostatic_bulk_modulus_GPa": 187}, "ground_state": {"method": "r²SCAN+U", "program": "dft", "energy_above_hull_meV_per_atom": 1, "band_gap_eV": 0.87, "magnetic_order": "ferrimagnetic"}, "notes_on_the_results": {"notes": ["With 2% less and more volume (steps of 0.02 in ln V), and the shape and atoms relaxed, in the same magnetic order, the pressure changes by +3.90 and −3.58 GPa, which is a bulk modulus of 187 GPa. Each 1% of volume changes a by 0.32% and c by 0.36%.", "The r²SCAN+U gap changes by −40 meV when squeezed and by +39 meV when stretched, so dE/d ln V is 1.97 eV and dE/dP is −10.5 meV per GPa.", "The least direct gap changes by −40 meV when squeezed and by +37 meV when stretched, so its dE/d ln V is 1.92 eV and its dE/dP is −10.3 meV per GPa.", "The integral of the spin density's size, which is 0.76 μB per atom, changes by −0.44% when squeezed and by +0.42% when stretched, so d ln m/d ln V is 0.22. The net moment doesn't change."]}, "run_times": {"this_property": ["r²SCAN+U relaxation in a fixed cell, 5 runs (14 atoms, 320 k-points, spin-polarised): from 14 s (2 steps) to 23 s (4 steps) on 16 vCPUs (AMD EPYC), summing to 87 s.", "r²SCAN+U single point with band energies, 3 runs (14 atoms, 320 k-points, bands at 39 k-points, spin-polarised): 11 to 13 s each on 16 vCPUs (AMD EPYC), summing to 35 s.", "Together these used 33 vCPU-minutes."]}}